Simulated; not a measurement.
{"formula": "BaCuSnP", "space_group": "P4/nmm", "property": "relaxed structure and formation energy", "method": {"name": "r²SCAN+rVV10", "program": "dft"}, "notes": ["A learned potential took the relaxation's first steps, and DFT finished it. No distortion of lower symmetry was looked for, except any that an order of spins or orbitals brings, so the crystal may be unstable against one.", "The values with spin–orbit coupling rest on a further run, with no atom moved. All the others leave it out.", "The hull is built from a list of measured and predicted phases of these elements, in the same method. Most of those were relaxed by a learned potential and then loosely by DFT, which in a few left the potential's cell as it was.", "In our tests the cohesive energies of 22 transition metals missed by 0.4 eV per atom on average, and a compound carries its elements' errors in proportion.", "The states at the Fermi level are averaged over about 0.1 eV.", "The formation energy is relative to bcc Ba, fcc Cu, grey Sn and black P (measured enthalpies usually start from red P or else from white P, which lies higher).", "Our list of phases has no other structure of this formula, so none was compared."], "structure": {"origin_choice": 2, "cell": {"a": 4.132, "c": 11.789}, "sites": [["Ba", "2c", 0.25, 0.25, 0.2254], ["Cu", "2a", 0.75, 0.25, 0], ["Sn", "2b", 0.75, 0.25, 0.5], ["P", "2c", 0.25, 0.25, 0.8985]], "relaxed_in": "r²SCAN+rVV10", "before_relaxation": {"source": "a calculated one from the Alexandria database", "space_group": "P4/nmm", "origin_choice": 2, "cell": {"a": 4.195, "c": 11.871}, "sites": [["Ba", "2c", 0.25, 0.25, 0.2237], ["Cu", "2a", 0.75, 0.25, 0], ["Sn", "2b", 0.75, 0.25, 0.5], ["P", "2c", 0.25, 0.25, 0.8989]]}}, "values": {"formation_energy_eV_per_atom": -0.611, "energy_above_hull_meV_per_atom": 83, "cohesive_energy_eV_per_atom": 3.95, "band_gap_eV": 0.0, "states_at_fermi_level_per_eV_per_atom": 0.59, "unenhanced_sommerfeld_coefficient_mJ_per_K2_per_mol_of_atoms": 1.39, "density_g_per_cm3": 5.78, "volume_Å3_per_atom": 25.16, "magnetic_order": "none", "formation_energy_with_spin_orbit_eV_per_atom": -0.612, "band_gap_with_spin_orbit_eV": 0.0, "states_at_fermi_level_with_spin_orbit_per_eV_per_atom": 0.59, "dimensions_of_bonding": 3, "is_polar": false, "nearest_neighbours_Å": {"Cu–P": 2.39, "Sn–Sn": 2.92, "Ba–P": 3.27}, "neighbours": {"Ba": "4 P at 3.27 Å, 4 Cu at 3.37 Å and 4 Sn at 3.84 Å [1 more P at 3.85 Å]", "Cu": "4 P at 2.39 Å and 4 Cu at 2.92 Å [CuP₄ tetrahedron, angles 105 to 120°]", "Sn": "4 Sn at 2.92 Å and 4 Ba at 3.84 Å", "P": "4 Cu at 2.39 Å and 4 Ba at 3.27 Å"}, "lowest_mixture_of_other_formulas": [{"formula": "Ba2Cu3P4", "space_group": "Ibam", "share_of_atoms": 0.45, "formation_energy_eV_per_atom": -0.745, "structure_is_from": "the Materials Project"}, {"formula": "BaSn2", "space_group": "P-3m1", "share_of_atoms": 0.375, "formation_energy_eV_per_atom": -0.726, "structure_is_from": "the Materials Project"}, {"formula": "BaCu4P2", "space_group": "Cmmm", "share_of_atoms": 0.175, "formation_energy_eV_per_atom": -0.493, "structure_is_from": "OQMD"}], "energy_above_that_mixture_meV_per_atom": 83}, "notes_on_the_results": {"notes": ["Through its 4 P, Ba shares edges with 4 Ba and 4 Cu, and corners with 4 Ba (Ba–P–Ba 127°) and 8 Cu. Through its 4 P, Cu shares edges with 4 Ba and 4 Cu, and corners with 8 Ba and 4 Cu (Cu–P–Cu 120°). That count leaves out Sn.", "No lower state came from starting with parallel or opposed spins. The first, coarse run had moments, which died in the relaxation."], "on_the_method": {"known_error": "On compounds with a large volume per atom in our tests, it missed measured formation enthalpies by 0.06 eV per atom and volumes by 1.7% on average. Its competing phases and elements may have used any of our builds. Put on one zero, their energies agreed within 0.13 meV per atom in nine of ten, but about one magnetic run in fifty ended in another state."}}, "run_times": {"relaxation_and_ground_state": ["The learned potential PET-MAD, first guess at the structure, which DFT may not use (8 atoms): 15 s on 4 vCPUs (AMD EPYC).", "r²SCAN+rVV10 single point, 6 runs (8 atoms): from 6 s (50 k-points, spin-polarised) to 19 s (144 k-points, spin-polarised, light settings) on 4 vCPUs, summing to 67 s.", "r²SCAN+rVV10 single point, 3 runs (16 atoms, 72 k-points, spin-polarised, light settings): 13 to 17 s each on 16 vCPUs (AMD EPYC), summing to 45 s.", "r²SCAN+rVV10 relaxation, 2 runs (8 atoms, 196 k-points, spin-polarised, 5 steps): 13 to 16 s each on 16 vCPUs (AMD EPYC).", "r²SCAN+rVV10 single point with band energies (8 atoms, 256 k-points, bands at 121 k-points): 8 s on 16 vCPUs (AMD EPYC).", "r²SCAN+rVV10 single point with density of states (8 atoms, 147 k-points, 1,176-point k-mesh for the density of states): 10 s on 16 vCPUs (AMD EPYC).", "r²SCAN+rVV10+SOC single point with density of states (8 atoms, 147 k-points, 1,176-point k-mesh for the density of states): 22 s on 16 vCPUs (AMD EPYC).", "Together these used 36 vCPU-minutes."]}}